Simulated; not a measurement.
{"formula": "Ca4LaO(BO3)3", "space_group": "Cm", "property": "spin–orbit splittings at the band edges", "method": {"name": "r²SCAN with spin–orbit coupling", "program": "dft", "known_error": "In our tests on 11 semiconductors with no atom heavier than tellurium, r²SCAN's split-off energies were typically 5% under the measured ones (in Carrier and Wei, arXiv:cond-mat/0403409), while its gaps are usually too narrow, and its spin splittings have had only one test against measurement (Sakano et al., arXiv:1205.3005)."}, "notes": ["The bands, and so the gap, were made self-consistent with spin–orbit coupling, with no atom moved.", "The remaining notes are on the crystal's structure and ground state.", "The gap in r²SCAN is typically 20 to 30% too narrow, by our tests."], "values": {"r²SCAN_gap_without_the_coupling_eV": 4.95, "r²SCAN_gap_with_the_coupling_eV": 4.95, "valence_top_at": "Γ", "conduction_bottom_at": "Γ", "valence_spin_splitting_meV": 0, "valence_spin_splitting_coefficient_α_eV_Å": "under 0.05", "conduction_spin_splitting_meV": 0, "conduction_spin_splitting_coefficient_α_eV_Å": "under 0.05"}, "structure": {"cell": {"a": 8.147, "b": 16.047, "c": 3.628, "beta": 101.41}, "sites": [["Ca", "4b", 0, 0.1144, 0], ["Ca", "4b", 0.1287, 0.3186, 0.3379], ["La", "2a", 0.3533, 0, 0.6652], ["B", "2a", 0.7411, 0, 0.3764], ["B", "4b", 0.3129, 0.1958, 0.7577], ["O", "2a", 0.1734, 0, 0.0819], ["O", "2a", 0.5682, 0, 0.279], ["O", "4b", 0.1601, 0.1688, 0.5587], ["O", "4b", 0.3221, 0.2706, 0.9453], ["O", "4b", 0.326, 0.4252, 0.4247], ["O", "4b", 0.4554, 0.1485, 0.7629]], "relaxed_in": "r²SCAN", "starting_structure": "a measured one from the Crystallography Open Database"}, "ground_state": {"method": "r²SCAN", "program": "dft", "energy_above_hull_meV_per_atom": 1, "magnetic_order": "none"}, "notes_on_the_results": {"notes": ["Without the coupling, neither edge is a threefold level that lies clear of the other bands, so no split-off energy is given.", "Spins at the valence edge: the band's two branches lie within 1 meV of each other. Near Γ they have no splitting that is linear in k, or one with a coefficient under 0.05 eV Å.", "Spins at the conduction edge: the band's two branches lie within 1 meV of each other. Near Γ they have no splitting that is linear in k, or one with a coefficient under 0.05 eV Å."]}, "run_times": {"this_property": ["r²SCAN+SOC single point with band energies (18 atoms, 48 k-points, with a search for the band edges): 2.3 min on 16 vCPUs (AMD EPYC)."]}}